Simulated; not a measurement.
{"formula": "Sc2Se2S", "space_group": "Immm", "property": "band gap under pressure", "method": {"name": "r²SCAN, from cells of slightly less and more volume with the shape and atoms relaxed, at 0 K", "program": "dft", "known_error": "In our tests of r²SCAN on nine mostly stiff crystals without moments, the gap's dE/d ln V was on average 1.0 eV from the measured one and its dE/dP 7 meV per GPa, though a soft crystal's error per GPa can be many times that."}, "caution": "Some of these results are doubtful; see the notes after them.", "structure": {"cell": {"a": 3.731, "b": 5.397, "c": 11.519}, "sites": [["Sc", "4i", 0, 0, 0.1571], ["Se", "4j", 0.5, 0, 0.3235], ["S", "2b", 0, 0.5, 0.5]], "relaxed_in": "r²SCAN", "starting_structure": "a calculated one from the Alexandria database"}, "values": {"gap_slope_with_pressure_meV_per_GPa": -57.8, "gap_slope_with_log_volume_eV": 3.1, "least_direct_gap_slope_with_log_volume_eV": 0.06, "hydrostatic_bulk_modulus_GPa": 53.7}, "ground_state": {"method": "r²SCAN", "program": "dft", "energy_above_hull_meV_per_atom": 35, "band_gap_eV": 0.74, "magnetic_order": "none"}, "notes_on_the_results": {"notes": ["With 2% less and more volume (steps of 0.02 in ln V), and the shape and atoms relaxed, the pressure changes by +1.12 and −1.03 GPa, which is a bulk modulus of 53.7 GPa. Each 1% of volume changes a by 0.25%, b by 0.22% and c by 0.54%.", "The r²SCAN gap changes by −62 meV when squeezed and by +62 meV when stretched, so dE/d ln V is 3.10 eV and dE/dP is −57.8 meV per GPa.", "The least direct gap changes by 0 meV when squeezed and by +3 meV when stretched, so its dE/d ln V is 0.06 eV and its dE/dP is −1.1 meV per GPa. The two sides differ, so that slope is rough.", "A slope of under 1 eV in the volume is within the method's error, so even its sign is unsure.", "The remaining notes are on the crystal's structure and ground state.", "At its size, the gap in r²SCAN is typically 20 to 40% too narrow, by our tests, and can be under half the real one."]}, "run_times": {"this_property": ["r²SCAN relaxation in a fixed cell, 6 runs (5 atoms, 320 k-points): from 11 s (3 steps) to 21 s (4 steps) on 4 vCPUs (AMD EPYC), summing to 89 s.", "r²SCAN single point with band energies, 3 runs (5 atoms, 192 k-points, bands at 47 k-points): 7 to 10 s each on 4 vCPUs (AMD EPYC), summing to 24 s.", "Together these used 7.5 vCPU-minutes."]}}